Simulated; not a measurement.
{"formula": "VRhPtZn", "space_group": "P4mm", "property": "orbital make-up of the electronic states", "method": {"name": "r²SCAN, with Löwdin's projections of the states", "program": "our DFT code", "known_error": "In our tests on 61 crystals, our DFT code and VASP agreed within 0.05 eV on a centre and 1 point on a share nine times in ten, but another choice of orbitals often changes a share by 10 to 60% of itself, and typically moves a centre by 0.1 eV, or by 0.3 for an early metal's d and 0.7 for a metal's p."}, "notes": ["Our DFT code projects the states on free atoms' orbitals, made orthogonal by Löwdin's method, and our own script averages over energy, so counts and shares are approximate.", "A shell's centre is the mean energy of the middle 80% of its filled states, over all its element's atoms, and its marks are the means around their 10% and 90% points. Its count includes its share of the bonds, so a formally empty shell has one too.", "In our tests against measurement (in arXiv:1505.05245 and arXiv:2007.11150), r²SCAN put the d states of Zn and Cd 1.6 to 3.2 eV too high.", "Energies are from the Fermi level, and states are counted down to −12 eV, or −17 for V 3d and Zn 3d. A shell may have gaps between its marks, so its centre is a mean and needn't be a level. Weight in a distant band can pull a mark far out, and the centre too.", "Densities of states are of both spins, and are converged to about 5%, except beside narrow peaks and in dips. Those at the Fermi level are averaged over about 0.1 eV, so beside a steep edge they take in its tail.", "The rest of the states lies in shells that aren't named, such as most elements' outer s, or in no orbital, as between the atoms. Most metals' empty p shells aren't projected on, so their neighbours' counts and shares take in part of that weight.", "These states are calculated without spin–orbit coupling, which would split Pt 5d.", "The remaining notes are on the crystal's structure and ground state.", "r²SCAN can give a metal moments that are too large, or that the real one lacks, and can choose the wrong order."], "values": {"filled_shells": {"V 3d": {"electrons_per_atom": 3.8, "centre_eV": -2.35, "lower_mark_eV": -5.0, "upper_mark_eV": -0.4}, "Rh 4d": {"electrons_per_atom": 8.4, "centre_eV": -2.98, "lower_mark_eV": -5.0, "upper_mark_eV": -1.2}, "Pt 5d": {"electrons_per_atom": 9.1, "centre_eV": -3.96, "lower_mark_eV": -6.1, "upper_mark_eV": -1.9}, "Zn 3d": {"electrons_per_atom": 10.0, "centre_eV": -7.38, "lower_mark_eV": -7.8, "upper_mark_eV": -6.3}}, "states_at_the_fermi_level_per_eV_per_atom": 0.39, "mean_states_per_eV_per_atom_in_ranges_from_the_fermi_level": {"−1.5 to 0 eV": 0.62, "−0.3 to 0 eV": 0.44, "0 to 0.3 eV": 0.46, "0 to 1.5 eV": 0.84}, "shares_at_the_fermi_level_percent": {"V 3d": 51, "Rh 4d": 19, "Pt 5d": 16, "Zn 3d": 1, "the rest": 14}, "states_at_the_fermi_level_per_eV_per_atom_of_its_element": {"V 3d": 0.79, "Rh 4d": 0.3, "Pt 5d": 0.24, "Zn 3d": 0.009}}, "structure": {"cell": {"a": 2.807, "c": 7.033}, "sites": [["V", "1a", 0, 0, 0], ["Rh", "1b", 0.5, 0.5, 0.2319], ["Pt", "1b", 0.5, 0.5, 0.7392], ["Zn", "1a", 0, 0, 0.4806]], "relaxed_in": "r²SCAN", "starting_structure": "a calculated one from the Alexandria database"}, "ground_state": {"method": "r²SCAN", "program": "our DFT code", "energy_above_hull_meV_per_atom": 34, "magnetic_order": "antiferromagnetic"}, "notes_on_the_results": {"notes": ["Within 1.5 eV of the Fermi level the density of states, per eV and atom and averaged over about 0.1 eV, is highest (1.05) at +1.10 eV. Within 1.5 eV of the Fermi level it is lowest (0.38) at +0.05 eV."]}, "run_times": {"this_property": ["Our DFT code, r²SCAN single point with density of states (8 atoms, 507 k-points, 2,645-point k-mesh for the density of states, spin-polarised): 38 s on 16 vCPUs (AMD EPYC)."]}}